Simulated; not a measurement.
{"formula": "CsLiSO4", "space_group": "Pnma", "property": "point defect", "of": {"defect": "interstitial Li"}, "method": {"name": "r²SCAN supercell at one k-point, searched from several starting structures in PBEsol, corrected for its size, and set against HSE06's band edges", "program": "VASP 6.6.1, with our DFT code for the band edges and the permittivity, and pydefect 0.10.1 for the correction"}, "notes": ["Only its likeliest places were calculated, so a lower one may have been missed. Only the nearest neighbours are listed, so longer bonds may be left out. HSE06 often makes so wide a gap too narrow, by a few tenths of an eV or, in the widest, by over 2 eV, so levels may lie further from one edge or both than is given, and one just inside the true gap may be missed. The edges' error also passes into the formation energies of charged states, and of those with a shallow or localised carrier.", "The remaining notes are on the crystal's structure and ground state.", "The gap in r²SCAN is typically 20 to 30% too narrow, by our tests."], "caution": "Some of these results are doubtful; see the notes after them.", "structure": {"cell": {"a": 8.659, "b": 5.456, "c": 9.567}, "sites": [["Cs", "4c", 0.0034, 0.25, 0.2184], ["Li", "4c", 0.3204, 0.25, 0.9171], ["S", "4c", 0.2091, 0.25, 0.5798], ["O", "4c", 0.0391, 0.25, 0.5783], ["O", "4c", 0.2653, 0.25, 0.7255], ["O", "8d", 0.2316, 0.5291, 0.0071]], "relaxed_in": "r²SCAN", "starting_structure": "a measured one from the Crystallography Open Database"}, "values": {"host_band_gap_eV": 7.13, "stable_charges": [1, 0], "further_charges_may_be_stable": true, "transition_levels": [{"charges": "+1/0", "above_valence_band_eV": 5.65, "below_conduction_band_eV": 1.47, "kind": "electron localised at the defect"}], "formation_energy_with_fermi_level_at_valence_band_top_eV": {"+1": -2.91, "0": 2.75}, "formation_energy_with_fermi_level_in_mid_gap_eV": 0.66, "growth_for_these_energies": {"favours_the_defect": "most", "chemical_potentials_from_elements_at_0_K_eV": {"Li": -1.72}, "in_equilibrium_with": ["solid Cs₂SO₄ from the Materials Project", "solid Li₂O from the Materials Project", "solid Li₂S from the Materials Project"]}, "opposite_growth": {"chemical_potentials_from_elements_at_0_K_eV": {"Li": -3.92}, "in_equilibrium_with": ["O₂ gas at 1000 K and 1 bar", "solid Cs₂S₂O₇ (structure by analogy)"], "adds_to_formation_energy_eV": 2.19}, "unpaired_electrons": {"+1": 0, "0": 1}, "capture_of_a_carrier": {"charge_before": 0, "captures": "hole", "zero_phonon_line_eV": 5.65, "relaxation_energy_eV": 3.64, "mean_phonon_energy_meV": 59, "huang_rhys_factor": 61.3, "classical_barrier_to_nonradiative_capture_eV": 0.28, "emission_peak_if_radiative_eV": 2.01, "emission_width_at_300_K_eV": 1.21}}, "ground_state": {"method": "r²SCAN", "program": "our DFT code", "energy_above_hull_meV_per_atom": 0, "magnetic_order": "none"}, "notes_on_the_results": {"notes": ["The perfect crystal gains by a distortion that a defect or a carrier set off in another calculation, so it is probably unstable at 0 K, and these numbers are for the undistorted form.", "Charges from +1 to −1 were calculated, in a supercell of 56 atoms whose images lie 10.2 Å apart. There, at one mean-value k-point, away from Γ, VASP relaxed seven defect structures with PBEsol, and then, with r²SCAN, the best at each charge that the defect held. A relaxation stops, often at its first step in the second functional, once it is predicted to gain under 4 meV more in the first or 8 meV in the second, and that gain is counted. One that runs out of steps may have up to 50 meV left. The size correction (after Kumagai and Oba) uses a static permittivity taken as 6.2 to 8.7 by axis. In our DFT code's perturbation theory with r²SCAN a polar vibration is imaginary, at 39i cm⁻¹, so the crystal has no static permittivity of its own, and that vibration is taken as real and very soft.", "Aligned by the mean electrostatic potential, HSE06's valence-band top lies 0.84 eV below r²SCAN's, and its conduction-band bottom 0.18 eV above r²SCAN's, whose gap is 6.11 eV with the supercell's settings. Unless it is said below, a deep level stays put while those edges move, so its depth changes by that edge's shift.", "At the level (+1/0) the electron is localised in an antibonding orbital around one O (one with 3 Cs, 1 Li and 1 S neighbours). Its energy is taken from the orbital that it fills, in the distorted cell with that orbital empty, since r²SCAN would spread it out, and moves with the conduction-band bottom from r²SCAN to HSE06. It isn't known whether the defect can turn negative, since no starting structure put a second electron into the first one's distortion.", "At a charge of +1, it has 4 O at 1.95 to 2.12 Å and 1 Li at 2.34 Å, and one O atom has moved 0.9 Å towards it. At a charge of 0 the defect has the localised electron. 32% of its orbital is on one O, with 29% on another O and 27% on one S nearby. The first O's bond to S, of 1.48 Å, lengthens by 0.22 Å, its bond to Li, of 1.92 Å, shortens by 0.06 Å, and its 3 bonds to Cs, of 3.06 to 3.55 Å, change by between −0.35 and +0.22 Å. The O moves 0.44 Å relative to those neighbours. Another bond of 1.47 Å, between one O and one S, lengthens by 0.15 Å.", "From its element at 0 K, whatever else that would form, it costs 1.72 eV less.", "At a charge of 0 the defect can capture a hole from the valence-band top, which frees 5.65 eV. The atoms then move, by 5.8 amu^½ Å in mass-weighted distance, and give 3.64 eV to phonons, so the emission peaks at 2.01 eV. Of that relaxation, 0.45 eV is the correction for the cell's size, mostly for the ions' polarisation beyond it. The motion and its forces are only those within the cell. By the forces that set off that motion, the phonons' mean energy is 59 meV, and so the Huang–Rhys factor is 61. That makes the band 1.09 eV wide at half its height in the cold, and 1.21 eV at 300 K. The two states' parabolas cross 0.28 eV up, which is the classical barrier to capture without light. Any error in HSE06's gap passes into these energies. Stiff modes rule the phonons' mean energy, so the Huang–Rhys factor is a lower bound. The hole is taken from its band's edge, though by this method it first traps itself in this crystal, by 1.08 eV, which would lower the zero-phonon line by as much. In our tests in GaN, this method's emission peaks were 0.15 to 0.9 eV too low.", "By this method an electron also traps itself in the perfect crystal, by 0.96 eV, so no more than the rest of its depth binds it to the defect.", "With the Fermi level at the valence-band top, the formation energy is 11.56 eV at a charge of −1. By these runs that charge is never stable, and in a larger cell the defect may not keep it.", "O₂ is taken as no richer than at 1000 K and 1 bar, and all else is at 0 K. With the Fermi level less than 2.91 eV above the valence-band top its energy is below zero, so it would form until it had pushed the Fermi level back.", "Another form of this crystal is 1 meV per atom lower, so this one may be unstable to a distortion that this supercell can't hold."], "on_the_method": {"known_error": "This sort of defect wasn't checked systematically, but donors' levels deeper than 0.1 eV were 0.4 eV from measured ones on average, and anion vacancies' 0.6 eV; formation energies were 0.5 eV off for Schottky and Frenkel pairs, nearly all in halides, and a like calculation of neutral oxygen vacancies was 0.8 eV off."}}, "run_times": {"this_property": ["Our DFT code, r²SCAN single point (28 atoms, 24 k-points): 15 s on 4 vCPUs (AMD EPYC).", "Our DFT code, HSE06 single point (28 atoms, 18 k-points): 75 s on 16 vCPUs (AMD EPYC).", "Our DFT code, r²SCAN single point with band energies (28 atoms, 54 k-points, bands at 4 k-points): 20 s on 4 vCPUs (AMD EPYC).", "Our DFT code, r²SCAN DFPT Γ-point phonons, permittivity and Born charges with their ground state (28 atoms, 24 k-points, further k-points of its own for the field's response): 76 s on 16 vCPUs (AMD EPYC).", "pydefect, finite-size charge corrections, 13 runs: 2 to 3 s each on 4 vCPUs, summing to 34 s.", "Its runs, timed or not, include those on the perfect crystal, and any on an element, but not those behind its hull of competing phases."]}}